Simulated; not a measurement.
{"formula": "Sr2YAgS4", "space_group": "P2/m", "property": "spin–orbit splittings at the band edges", "method": {"name": "r²SCAN with spin–orbit coupling", "program": "dft", "known_error": "In our tests on 11 semiconductors with no atom heavier than tellurium, r²SCAN's split-off energies were typically 5% under the measured ones (in Carrier and Wei, arXiv:cond-mat/0403409), while its gaps are usually too narrow, and its spin splittings have had only one test against measurement (Sakano et al., arXiv:1205.3005)."}, "notes": ["The bands, and so the gap, were made self-consistent with spin–orbit coupling, with no atom moved.", "The crystal has an inversion, which with time reversal keeps every level twofold, so no band's spins are split.", "Coordinates of k are in the reciprocal axes of the conventional cell.", "The remaining notes are on the crystal's structure and ground state.", "r²SCAN puts Cu's and Ag's filled d levels too high, so such a compound's gap is typically 0.6 to 1.1 eV too narrow, and can close."], "structure": {"cell": {"a": 7.058, "b": 4.121, "c": 7.118, "beta": 109.71}, "sites": [["Ag", "1a", 0, 0, 0], ["Sr", "1e", 0.5, 0.5, 0], ["Sr", "1g", 0.5, 0, 0.5], ["Y", "1f", 0, 0.5, 0.5], ["S", "2m", 0.2318, 0, 0.7334], ["S", "2n", 0.2303, 0.5, 0.2542]], "relaxed_in": "r²SCAN", "starting_structure": "a calculated one from the Alexandria database"}, "values": {"r²SCAN_gap_without_the_coupling_eV": 1.25, "r²SCAN_gap_with_the_coupling_eV": 1.25, "valence_top_at": "zone-boundary point k = (0, 0, 0.5)", "conduction_bottom_at": "Γ", "valence_spin_splitting_meV": 0, "valence_spin_splitting_coefficient_α_eV_Å": 0, "conduction_spin_splitting_meV": 0, "conduction_spin_splitting_coefficient_α_eV_Å": 0}, "ground_state": {"method": "r²SCAN", "program": "dft", "energy_above_hull_meV_per_atom": 80, "magnetic_order": "none"}, "notes_on_the_results": {"notes": ["Without the coupling, neither edge is a threefold level that lies clear of the other bands, so no split-off energy is given."]}, "run_times": {"this_property": ["r²SCAN+SOC single point with band energies (8 atoms, 54 k-points, with a search for the band edges over many further k-points): 12 s on 16 vCPUs (AMD EPYC)."]}}